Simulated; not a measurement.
{"formula": "AgRuBrCl6", "space_group": "P1", "property": "effective masses", "method": {"name": "r²SCAN+rVV10 without spin–orbit coupling or phonons, as the bare bands' conductivity masses, averaged over each edge's carriers at 300 K", "program": "The DFT code and BoltzTraP2 26.3.1", "known_error": "We have no test on magnets or on bands as narrow as its holes', whose masses depend strongly on the functional, and whose real carriers often hop as small polarons."}, "notes": ["A carrier's mass is the harmonic mean over directions.", "The distance to the next band is the least at one k-point, among the states within 0.1 eV of the edge.", "A density-of-states mass is that of one band with both spins which would hold as many carriers.", "The moments are held in their order, which a real crystal may have lost at 300 K. Another order, even of nearly the same energy, can halve or double a heavy mass.", "Coordinates of k are in the reciprocal axes of the conventional cell.", "The remaining notes are on the crystal's structure and ground state.", "Without a U, the gap in r²SCAN+rVV10 of a compound with moments on an open d shell can be several times too narrow.", "r²SCAN+rVV10 can choose the wrong magnetic order, or give one to a crystal that really has none."], "caution": "Some of these results are doubtful; see the notes after them.", "structure": {"cell": {"a": 6.322, "b": 6.433, "c": 7.092, "alpha": 93.09, "beta": 93.52, "gamma": 118.58}, "sites": [["Ag", "1a", 0, 0, 0], ["Ru", "1a", 0.6392, 0.3584, 0.9701], ["Br", "1a", 0.794, 0.19, 0.4772], ["Cl", "1a", 0.3216, 0.0433, 0.7768], ["Cl", "1a", 0.3814, 0.3844, 0.1726], ["Cl", "1a", 0.6218, 0.6218, 0.7794], ["Cl", "1a", 0.6425, 0.0446, 0.142], ["Cl", "1a", 0.9405, 0.3453, 0.7943], ["Cl", "1a", 0.9619, 0.645, 0.176]], "relaxed_in": "r²SCAN+rVV10", "starting_structure": "a calculated one from the Alexandria database"}, "values": {"electron_mass_mₑ": 2.3, "electron_masses_by_direction_mₑ": {"at 22° from the normal to the ac plane": 1.2, "at 11° from a": 3.1, "at 14° from the normal to the ab plane": 7.5}, "electron_density_of_states_mass_mₑ": 1.8, "effective_density_of_conduction_states_at_300_K_per_cm3": 6.3e+19, "conduction_bottom_at": "zone-boundary point k = (0.5, −0.5, 0)", "distance_to_the_next_conduction_band_of_its_spin_eV": 0.15, "distance_to_the_conduction_bottom_of_the_other_spin_eV": 1.47, "hole_mass_mₑ": 6.2, "hole_masses_by_direction_mₑ": {"at 16° from [11−1]": 3.1, "at 5° from [1−10]": 11, "at 11° from [111]": 14}, "hole_density_of_states_mass_mₑ": 7.2, "effective_density_of_valence_states_at_300_K_per_cm3": 4.8e+20, "valence_top_at": "near k = (0.26, −0.01, 0.24)", "distance_to_the_next_valence_band_of_its_spin_eV": 0.11, "distance_to_the_valence_top_of_the_other_spin_eV": 0.14}, "ground_state": {"method": "r²SCAN+rVV10", "program": "dft", "energy_above_hull_meV_per_atom": 62, "magnetic_order": "ferromagnetic", "kind_of_order_is_decided_in_this_method": false}, "notes_on_the_results": {"notes": ["HSE06 puts the valence top at Γ, so the holes' masses may differ from these.", "The gap of these bands, 0.20 eV, is well under HSE06's, 1.24, so their edges may be other states than the real ones, or have other shapes.", "The remaining notes are on the crystal's structure and ground state.", "The crystal's relaxation began in space group C2 with 9 atoms in the primitive cell, and didn't keep that symmetry.", "The ground state leaves out spin–orbit coupling, which is strong on Ru, and can change or remove the moments, and with them the order and any gap."]}, "run_times": {"this_property": ["r²SCAN+rVV10 single point with band energies, 6 runs (9 atoms, 168 k-points, spin-polarised): from 39 s (bands at 127 k-points) to 63 s (bands at 320 k-points) on 16 vCPUs, summing to 4.9 min.", "BoltzTraP2, band interpolation and Boltzmann transport (9 atoms, 7 bands, 583 irreducible k-points): 9 s on 4 vCPUs (AMD EPYC).", "Together these used 80 vCPU-minutes."]}}